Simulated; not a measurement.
{"formula": "LaMgIn4O8", "space_group": "R3m", "property": "optical response and colour of a metal", "method": {"name": "r²SCAN", "program": "dft", "known_error": "In our tests on 21 metals, its reflectance near 633 nm missed the measured one by 4 percentage points in the median, but by 19 to 28 in copper, TiN and AuAl₂, and in an earlier test by 38 in VN."}, "notes": ["The spectrum is that of independent particles, without local fields or spin–orbit coupling. The free electrons' damping isn't calculated, but taken as 0.1 eV. The transitions between bands are smeared by 0.1 eV, and their lifetimes, which would smooth peaks and dips, are left out.", "A reflectance is a flat surface's at normal incidence, and the colour is that of its mirror reflection in daylight. They and ε are means over polarisations. The film is free-standing and has that mean ε, and the sunlight is AM1.5G. The sphere is far smaller than the wavelength, and a value for a range is a mean over photon energy. The dip is the lowest clear local minimum from 390 to 750 nm, and its place is only rough.", "r²SCAN misplaces the f levels of La, so the transitions from or to them are unreliable.", "The lowest plasmon is taken as the first energy at which ε₁ rises through zero with an ε₂ under 2, or under 5 if that zero is sharp. The strongest peak of energy loss can lie far higher."], "values": {"unscreened_plasma_energy_of_free_electrons_eV": 2.47, "polarisation_of_plasmon_and_onset": "none, as they are those of the mean ε", "lowest_plasmon_eV": 0.99, "interband_onset_eV": 1.12, "width_of_clear_window_above_plasmon_eV": 0.13, "reflectance_percent": {"450 nm": 7, "550 nm": 6, "633 nm": 4, "650 nm": 5}, "permittivity_at_633_nm": {"ε1": 1.5, "ε2": 0.92}, "dip_in_reflectance": {"wavelength_nm": 620, "reflectance_percent": 4}, "interband_ε2": {"0.5 eV": 0.0, "0.75 eV": 0.0, "1 eV": 0.28, "1.25 eV": 2.3, "1.5 eV": 3.2, "2 eV": 0.76, "3 eV": 0.25, "5 eV": 1.1}, "colour_CIELAB": {"L*": 27, "a*": -1, "b*": -8, "C*": 8}, "sunlight_absorbed_by_an_opaque_piece_percent": 80, "daylight_through_a_10_nm_film_percent": 92, "width_of_hyperbolic_range_eV": 0.0, "absorption_of_a_small_sphere_in_water_um2_per_um3": {"400 to 700 nm": 5.0, "700 to 1350 nm": 12}, "mean_interband_ε2_from_800_to_2500_nm": 1.2}, "structure": {"cell": {"a": 6.588, "c": 15.862}, "sites": [["La", "3a", 0, 0, 0], ["Mg", "3a", 0, 0, 0.3776], ["In", "3a", 0, 0, 0.757], ["In", "9b", 0.1671, 0.8329, 0.2123], ["O", "3a", 0, 0, 0.1439], ["O", "3a", 0, 0, 0.6199], ["O", "9b", 0.1506, 0.8494, 0.4658], ["O", "9b", 0.1905, 0.8095, 0.9585]], "relaxed_in": "r²SCAN", "starting_structure": "a calculated one from the Alexandria database"}, "ground_state": {"method": "r²SCAN", "program": "dft", "energy_above_hull_meV_per_atom": 108, "magnetic_order": "none"}, "notes_on_the_results": {"notes": ["With the transitions between bands, the lowest plasmon lies at 0.99 eV, where the mean ε₁ rises through zero and ε₂, with the free electrons' part, is 0.87. By axis, the lowest plasmons are: 1.02 eV across c and 0.95 eV along c.", "Up to 8 eV, the mean ε₂ of the transitions between bands has local peaks of 3.5 at 1.4 eV and 1.3 at 4.3 eV. It first reaches 1 at 1.12 eV. It stays under 1 from the plasmon up to 1.12 eV, which is a clear window of 0.13 eV.", "Between 0.5 and 5 eV, a small sphere of it in water absorbs with its most prominent peak at 0.82 eV, where its cross-section for each volume is 77 μm² per μm³ and ε is −3.7 + 1.1i for the polarisation that absorbs most. The sphere's plasmon needs ε₁ near −3.5 and a small ε₂.", "From 0.96 eV to 1.02 eV, ε₁ is negative for one polarisation and positive for another. But to count as hyperbolic it has to be larger in size than ε₂ in both, and no such range is 0.05 eV wide. Within that stretch it comes nearest at 0.99 eV, where ε is −0.48 + 0.63i across c and 0.91 + 1.3i along c.", "The remaining notes are on the crystal's structure and ground state.", "The ground state's Fermi level lies about 2.1 eV above a gap of about 1.4 eV, with 1 electron between them for every 14 atoms, and about 0.6 eV below a gap of about 0.4 eV, with 1 hole between them for every 14 atoms."]}, "run_times": {"this_property": ["r²SCAN single point with independent-particle optics (14 atoms, 7×7×7 k-mesh, 135 bands, k·p interpolation between the k-points): 1.8 min on 4 vCPUs (AMD EPYC)."]}}